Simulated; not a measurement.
{"material": "amorphous Hf₇₄La₁₇Si₉ oxynitride with 30% N", "nominal_atomic_percent": {"Hf": 27.77, "La": 6.38, "N": 18.74, "O": 43.74, "Si": 3.38}, "how_its_cells_were_made": "The learned potential PET-MAD-S 1.6 cooled 6 melts of about 100 atoms (starting temperature 4300 to 4500 K) at 95 to 99 K/ps, with its pressure corrected to DFT's, to 45% of their starting temperature, and then to 300 K in a few ps. VASP, in r²SCAN+rVV10 without spin, then relaxed each glass's atoms and volume at 0 K. Springs kept the hot anions from pairing. So fast a quench leaves more disorder than a real glass has, and the composition may really crystallise or unmix.", "cell": "Number 6 of 6. One cell's values scatter about the glass's.", "atoms_in_the_cell": {"Hf": 28, "La": 7, "N": 19, "O": 44, "Si": 3}, "structure": {"method": "A learned potential's quench, last relaxed in r²SCAN+rVV10 by our DFT code.", "cubic_cell_side_angstrom": 11.061, "positions_angstrom": {"Hf": [[11.04, 3.0, 10.48], [2.71, 7.72, 6.62], [8.29, 5.75, 5.86], [7.31, 6.21, 2.7], [1.72, 4.06, 3.39], [9.61, 0.14, 10.33], [7.32, 1.72, 0.66], [8.42, 9.84, 2.92], [10.91, 6.66, 4.25], [6.08, 6.79, 8.25], [9.5, 8.4, 7.54], [9.48, 4.04, 2.17], [9.19, 5.81, 10.53], [3.63, 1.35, 9.96], [2.64, 1.05, 4.48], [2.34, 0.36, 1.38], [6.1, 8.25, 5.41], [5.92, 4.71, 10.78], [4.37, 3.63, 2.3], [3.11, 4.85, 9.07], [0.52, 9.77, 4.6], [5.17, 10.19, 2.19], [5.54, 0.52, 5.51], [0.07, 5.33, 8.02], [8.76, 11.05, 5.92], [6.52, 10.59, 8.43], [10.56, 1.08, 2.32], [10.73, 3.11, 5.43]], "La": [[8.11, 2.95, 7.99], [5.04, 4.63, 5.67], [1.05, 10.91, 7.98], [0.24, 8.64, 0.97], [3.67, 8.93, 10.13], [7.35, 8.72, 0.08], [3.7, 7.24, 2.32]], "N": [[10.82, 2.99, 3.37], [7.65, 7.51, 6.82], [7.01, 10.94, 1.87], [9.36, 2.21, 0.67], [4.67, 6.05, 9.62], [5.13, 8.64, 0.88], [1.2, 4.29, 9.4], [2.86, 2.39, 2.9], [7.61, 0.28, 10.09], [4.16, 1.87, 5.96], [10.8, 4.83, 0.71], [1.56, 2.45, 5.78], [4.68, 7.09, 6.58], [1.18, 0.12, 3.15], [7.65, 8.06, 2.4], [9.79, 10.47, 1.23], [9.14, 5.6, 3.67], [10.43, 9.78, 6.3], [2.16, 0.0, 10.37]], "O": [[1.54, 7.9, 4.93], [6.06, 8.68, 9.07], [10.13, 6.88, 6.12], [9.66, 1.71, 6.4], [7.29, 6.21, 9.92], [9.47, 7.54, 0.28], [9.74, 0.07, 4.02], [4.29, 0.63, 0.93], [2.04, 10.54, 5.7], [2.6, 1.75, 8.24], [5.44, 9.89, 6.54], [0.89, 1.78, 0.87], [7.03, 3.21, 10.02], [1.83, 6.83, 0.15], [7.93, 2.78, 2.69], [10.31, 9.61, 9.31], [7.66, 3.7, 5.29], [4.11, 3.43, 10.11], [7.98, 5.08, 1.06], [10.11, 6.79, 8.84], [5.64, 3.21, 3.8], [2.42, 8.96, 8.07], [10.57, 1.5, 9.19], [9.67, 4.21, 9.31], [4.72, 0.02, 9.15], [6.85, 5.01, 7.32], [6.59, 6.26, 4.62], [4.96, 8.57, 3.73], [7.23, 1.22, 4.59], [5.4, 5.53, 1.68], [10.51, 8.48, 3.33], [1.88, 6.24, 7.62], [0.76, 4.94, 5.0], [7.5, 9.76, 4.8], [5.75, 2.98, 1.06], [1.08, 6.13, 2.58], [3.4, 4.03, 7.26], [4.39, 0.12, 3.88], [3.54, 4.98, 3.79], [2.48, 4.52, 1.35], [6.92, 1.03, 7.08], [9.78, 4.4, 6.73], [8.26, 9.98, 7.61], [2.58, 9.37, 1.57]], "Si": [[1.25, 5.56, 0.97], [7.17, 2.74, 4.1], [2.9, 2.52, 6.85]]}}, "density": {"method": "The volume that VASP's r²SCAN+rVV10 gave after the learned potential's quench.", "known_error": "It was 4% from the measured density (root mean square) in 45 oxide glasses and dense films.", "g_per_cm3": 8.62}, "thermal_conductivity": {"method": "Calculated by the harmonic theory of Allen and Feldman, in r²SCAN+rVV10 without spin, by our plane-wave PAW DFT code. That relaxed the cell's atoms again at its volume, to 0.003 eV/Å, and found its force constants by perturbation theory, at 500 eV and Γ. They were interpolated to 4×4×4 wavevectors, with the long-ranged forces of the Born charges. A mode's diffusivity sums its couplings to the others by the heat flux, and we gave that sum's delta function a Gaussian's standard deviation of 1.1 meV, which is four spacings of the lower half of the modes. The modes have Bose–Einstein statistics, and the structure is frozen at every temperature. Anharmonicity, the long free paths of sound waves, any electrons' heat and a film's interfaces are left out.", "known_error": "It usually reads low, and it failed its check on films. For about 55 bulk oxide glasses at room temperature, it gave a median 0.8 of the measured value, and 0.65 to 1.1 for eight in ten. About a quarter of those were measured as diffusivities, which we multiplied by our own heat capacities. For 19 oxide and nitride films the median was 0.8 too, but that range was 0.5 to 1.6, and it predicted the changes between one laboratory's films no better than assuming none. In–Zn and In–Ga–Zn oxides read 0.45 to 0.75, and no oxide of Hf or Zr could be checked. Other temperatures are nearly unchecked, and the cold values can be much lower still, as Si₃N₄'s was at 100 K.", "at_300_k_w_per_m_k": 0.78, "along_x_y_and_z_at_300_k_w_per_m_k": [0.8, 0.774, 0.765], "by_temperature_w_per_m_k": {"100 K": 0.408, "150 K": 0.549, "200 K": 0.652, "250 K": 0.727, "300 K": 0.78, "400 K": 0.846, "500 K": 0.882, "600 K": 0.904}}, "dielectric_response": {"method": "Perturbation theory in r²SCAN+rVV10 by our DFT code, on a shifted 2×2×2 mesh, with the ions' part from the harmonic modes at Γ. One soft mode can dominate that part in a cell.", "known_error": "These weren't themselves checked against measurements. In 356 oxide cells both constants were a median 2% above those of a method in VASP, whose static constant erred by about 25% against measured oxides. That one was 1.6 to 1.8 times too high for five of nine films with much La or Zr, and only 0.4 to 0.6 of the four highest measured constants, those of Nb₂O₅, SrTa₂O₆, LaLuO₃ and a bismuth borate.", "electronic_dielectric_constant": 5.08, "static_dielectric_constant": 24.6, "mean_born_charges_e": {"Hf": 4.82, "La": 4.24, "N": -3.21, "O": -2.6, "Si": 3.55}}, "run_times": ["r²SCAN+rVV10 relaxation, perturbation theory with a field and Allen–Feldman sums in our DFT code (101 atoms): 971 s on 16 vCPUs (AMD EPYC)."]}